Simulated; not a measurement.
{"material": "amorphous SiO₂/largely crystalline HfO₂ with an oxide layer of 50% In and 50% Zr", "family": "dipole layers between amorphous silica and largely crystalline hafnia", "design": {"dopant": "Zr", "codopant": "In", "share": 50}, "added_cations_1e14_per_cm2": {"In": 3.63, "Zr": 3.63}, "method": "Learned potentials made this structure. NEP89 quenched the two films, and PET-MAD relaxed them, and then, with every mass set to 25 u, melted the middle of the stack at 5000 K, held it at 3200 K for 4.5 ps, cooled it to 1400 K in 9 ps and then to 100 K, and relaxed it. r²SCAN at 500 eV (PAW, Γ point, dipole correction) then relaxed it for up to 12 steps, towards 0.12 eV/Å. Atoms tagged 0 stayed where the potentials put them, and those tagged 2 moved as one body. The undoped stacks' and crystalline oxides' values were calculated beforehand in the DFT code, with the same PAW files. A threshold shift is the vacuum step of a blank, which is the same stack with a layer of HfO₂, less this stack's.", "check_against_measurements": "This method missed its check: for six elements, differences between mean shifts were 0.32 V off, where 0.25 was allowed and predicting no change gives 0.44. That supports a large change's direction, and not its size. The other quantities are unchecked. No measured shift was compared for In. No measured shift was compared for Zr.", "limits": "There is no silicon channel, gate metal or fixed charge, and the layer was put at the interface by hand. The potentials have no explicit long-range electrostatics. PET-MAD's energies favour large dipoles more than r²SCAN's do, so it probably exaggerates differences between layers. The slab's free faces can set its gap. The melt's height is fixed by an assumed volume for each oxide, which the added thickness mostly repeats.", "note": "This is one small glass. Its step scatters from glass to glass by 0.6 to 1.2 V, depending on the layer, so only the mean of many is a prediction. A state's shares are as the DFT code divides it among the atoms, and another division would give other shares.", "zero_of_the_shifts": "The blank only adds HfO₂ to HfO₂, which should shift nothing, yet its vacuum step lies 0.26 ± 0.05 V from that of the stack with no layer, for an unknown cause. So the zero of these shifts is unsure by about that much, and those from the blank were mostly more negative than the measured ones. This layer's mean shift is negative from the blank and positive from the stack with no layer, so the calculation doesn't show which way it moves a threshold.", "threshold_shift_of_all_cells_V": {"mean": -0.121, "standard_error": 0.066, "cells": 128, "mean_from_the_stack_with_no_layer": 0.144}, "r2SCAN": {"vacuum_step_hafnia_less_silica_eV": -1.172, "slab_gap_eV": 3.588, "highest_filled_state_shares": {"Si": 0.0, "O": 0.95, "Hf": 0.04, "Zr": 0.0, "In": 0.0}, "lowest_empty_state_shares": {"Si": 0.05, "O": 0.53, "Hf": 0.01, "Zr": 0.04, "In": 0.37}, "threshold_shift_V": -0.356, "largest_force_left_eV_per_angstrom": 0.081, "dopants": {"In": {"effective_coordination_number": 4.68, "oxygen_bond_angstrom": 2.124, "share_of_its_oxygens_on_Si": 0.38, "share_of_its_oxygens_on_Hf": 0.5}, "Zr": {"effective_coordination_number": 5.53, "oxygen_bond_angstrom": 2.113, "share_of_its_oxygens_on_Si": 0.18, "share_of_its_oxygens_on_Hf": 0.77}}, "Si_O_Si_bridges": 44, "oxygens_on_one_Si": 9, "O_O_bonds": 0}, "structure_from_the_learned_potentials": {"cell_angstrom": [10.5, 10.5, 29.0], "elements": "Si O O O O O O O O O Si O Si O O Si Si Si O O O O Si O O O O O Si O O Si O O O Si Si O O O O O O O O Si O Si O O Si Si Si O Si Si Si Si O O Si O O Si O O O Si O O Si O O O Hf Hf Hf O O Hf Hf O O O O Hf O O O Hf O O Hf O O O Hf O O Hf Hf Hf O Hf O O O O Hf O Hf O O O Hf Hf O O O O Hf O Hf O Hf O O O O Hf O O O O O O O Hf O O O O Hf Hf O O O O O O O O O O Zr O O Zr In Zr O In O In In Zr", "tags": "1011111110001011000010010010010011111100010010001011111110001100110001112112111111112222111212121212212112212222211121222121221212221121112112221111111111111111111111", "positions_angstrom": [[4.537, 8.415, 13.617], [1.604, 3.578, 8.534], [8.854, 1.544, 9.732], [2.445, 2.959, 10.883], [6.125, 8.127, 13.88], [8.341, 9.531, 9.564], [7.994, 3.413, 11.581], [5.941, 4.953, 10.463], [4.387, 8.035, 12.069], [5.848, 6.997, 8.897], [1.526, 3.075, 7.001], [8.261, 9.441, 5.27], [9.153, 2.411, 11.046], [1.726, 1.472, 6.936], [7.73, 8.007, 11.788], [8.954, 8.414, 10.565], [8.939, 3.014, 5.916], [4.393, 4.19, 6.943], [9.164, 0.213, 7.393], [5.529, 4.785, 5.885], [2.556, 0.766, 9.375], [5.599, 0.946, 6.099], [9.341, 0.075, 5.775], [0.434, 10.09, 13.812], [7.541, 5.536, 7.454], [2.897, 3.779, 6.338], [4.043, 0.895, 11.491], [0.413, 10.182, 5.514], [8.28, 0.438, 8.714], [1.884, 7.46, 11.901], [4.138, 5.215, 8.176], [7.196, 8.347, 5.902], [10.391, 3.294, 10.594], [6.384, 10.264, 12.324], [9.694, 9.408, 11.768], [0.021, 0.156, 12.353], [2.9, 9.824, 8.737], [5.386, 1.895, 13.485], [1.435, 9.415, 7.754], [3.192, 10.084, 5.865], [8.231, 4.339, 5.213], [9.519, 1.456, 12.329], [5.116, 2.912, 7.639], [6.744, 0.899, 8.428], [8.25, 6.836, 9.78], [7.1, 5.345, 5.895], [7.702, 2.66, 6.94], [7.386, 6.855, 8.398], [3.033, 8.728, 9.877], [7.171, 6.848, 5.214], [1.309, 3.845, 10.102], [4.948, 5.775, 9.49], [2.621, 1.341, 10.877], [4.166, 9.985, 13.702], [3.232, 7.632, 11.029], [7.198, 9.019, 12.976], [4.988, 0.552, 12.75], [1.708, 10.411, 6.497], [7.702, 8.119, 7.432], [9.097, 1.572, 5.124], [4.311, 6.195, 15.66], [7.284, 5.141, 13.6], [4.488, 10.1, 8.094], [6.295, 1.896, 7.237], [10.409, 7.702, 10.197], [1.391, 0.632, 11.65], [5.653, 8.899, 5.92], [4.717, 10.113, 6.485], [10.487, 3.394, 6.427], [1.158, 5.389, 10.551], [0.567, 6.708, 11.294], [3.693, 6.265, 10.372], [4.716, 6.057, 23.875], [3.663, 6.331, 19.74], [5.239, 6.006, 18.428], [6.155, 9.56, 22.349], [10.318, 2.808, 17.572], [6.42, 7.711, 18.069], [1.367, 4.356, 18.043], [7.279, 0.697, 19.739], [2.414, 7.937, 19.735], [6.912, 4.791, 17.887], [6.614, 2.604, 20.266], [3.353, 9.544, 18.935], [2.275, 6.059, 23.824], [0.905, 2.559, 22.344], [9.967, 9.558, 23.875], [5.04, 0.81, 22.058], [8.379, 1.937, 18.289], [3.324, 3.151, 16.759], [5.535, 9.54, 16.061], [10.289, 7.809, 22.061], [4.331, 0.137, 17.265], [5.042, 7.808, 22.062], [6.122, 0.746, 18.098], [10.291, 4.31, 22.059], [2.019, 8.032, 16.285], [2.275, 2.559, 23.817], [8.728, 9.722, 19.664], [8.821, 4.307, 23.452], [6.158, 2.558, 22.354], [7.705, 4.281, 19.734], [9.967, 6.058, 23.875], [7.076, 8.369, 16.168], [2.669, 9.925, 16.175], [5.041, 4.307, 22.061], [2.316, 0.806, 21.862], [9.602, 3.917, 19.203], [0.906, 6.06, 22.349], [2.275, 9.562, 23.822], [3.568, 4.306, 23.45], [7.526, 2.561, 23.831], [7.569, 4.304, 21.868], [8.144, 9.896, 16.844], [2.48, 4.469, 19.709], [10.224, 5.874, 18.561], [7.568, 0.814, 21.868], [1.512, 2.645, 20.224], [7.568, 7.808, 21.867], [4.716, 9.558, 23.873], [3.569, 0.807, 23.447], [1.509, 2.474, 16.194], [6.155, 6.057, 22.351], [5.913, 6.285, 15.956], [3.57, 7.807, 23.451], [7.525, 9.562, 23.822], [6.31, 9.5, 20.285], [2.318, 4.31, 21.863], [1.118, 6.018, 20.17], [8.82, 7.808, 23.451], [9.969, 2.557, 23.872], [10.289, 0.808, 22.057], [7.317, 3.104, 15.438], [9.495, 4.708, 16.789], [4.716, 2.556, 23.876], [3.236, 1.637, 18.322], [3.683, 6.849, 17.038], [2.026, 0.765, 19.63], [7.526, 6.06, 23.824], [8.804, 6.088, 20.01], [6.301, 5.979, 20.167], [2.318, 7.808, 21.867], [0.906, 9.559, 22.347], [8.821, 0.808, 23.452], [4.56, 1.798, 16.148], [9.524, 1.652, 16.042], [9.982, 6.57, 12.515], [9.094, 7.54, 18.08], [8.24, 9.33, 14.155], [1.09, 9.477, 20.233], [3.763, 7.383, 14.617], [4.082, 4.234, 18.38], [1.25, 7.534, 18.098], [3.817, 4.7, 15.463], [7.712, 7.87, 19.695], [8.516, 6.987, 15.307], [0.193, 9.103, 16.137], [9.972, 7.956, 14.204], [6.892, 3.148, 13.353], [7.745, 5.074, 15.855], [1.063, 7.057, 14.903], [9.968, 9.482, 18.049], [0.521, 0.856, 18.258], [0.871, 0.576, 15.605], [7.543, 5.684, 11.574], [7.535, 1.337, 16.6]]}, "structure_after_r2SCAN": {"cell_angstrom": [10.5, 10.5, 29.0], "elements": "Si O O O O O O O O O Si O Si O O Si Si Si O O O O Si O O O O O Si O O Si O O O Si Si O O O O O O O O Si O Si O O Si Si Si O Si Si Si Si O O Si O O Si O O O Si O O Si O O O Hf Hf Hf O O Hf Hf O O O O Hf O O O Hf O O Hf O O O Hf O O Hf Hf Hf O Hf O O O O Hf O Hf O O O Hf Hf O O O O Hf O Hf O Hf O O O O Hf O O O O O O O Hf O O O O Hf Hf O O O O O O O O O O Zr O O Zr In Zr O In O In In Zr", "tags": "1011111110001011000010010010010011111100010010001011111110001100110001112112111111112222111212121212212112212222211121222121221212221121112112221111111111111111111111", "positions_angstrom": [[4.617, 8.514, 13.525], [1.604, 3.578, 8.534], [8.868, 1.567, 9.702], [2.535, 3.004, 10.837], [6.202, 8.227, 13.8], [8.365, 9.537, 9.543], [8.053, 3.449, 11.549], [5.997, 4.941, 10.429], [4.456, 8.1, 11.987], [5.848, 6.997, 8.897], [1.526, 3.075, 7.001], [8.261, 9.441, 5.27], [9.19, 2.424, 11.018], [1.726, 1.472, 6.936], [7.835, 8.074, 11.745], [9.034, 8.447, 10.529], [8.939, 3.014, 5.916], [4.393, 4.19, 6.943], [9.164, 0.213, 7.393], [5.529, 4.785, 5.885], [2.538, 0.746, 9.364], [5.599, 0.946, 6.099], [9.341, 0.075, 5.775], [0.496, 10.141, 13.767], [7.541, 5.536, 7.454], [2.897, 3.779, 6.338], [4.146, 0.95, 11.365], [0.413, 10.182, 5.514], [8.28, 0.438, 8.714], [1.936, 7.478, 11.875], [4.138, 5.215, 8.176], [7.196, 8.347, 5.902], [10.453, 3.277, 10.592], [6.47, 10.337, 12.22], [9.842, 9.458, 11.661], [0.105, 0.21, 12.307], [2.899, 9.811, 8.722], [5.453, 1.96, 13.394], [1.435, 9.415, 7.754], [3.192, 10.084, 5.865], [8.231, 4.339, 5.213], [9.559, 1.468, 12.294], [5.116, 2.912, 7.639], [6.744, 0.899, 8.428], [8.282, 6.841, 9.753], [7.1, 5.345, 5.895], [7.702, 2.66, 6.94], [7.386, 6.855, 8.398], [3.045, 8.671, 9.811], [7.171, 6.848, 5.214], [1.35, 3.859, 10.1], [4.972, 5.756, 9.487], [2.692, 1.386, 10.831], [4.245, 10.078, 13.591], [3.282, 7.629, 11.0], [7.282, 9.107, 12.896], [5.078, 0.626, 12.635], [1.708, 10.411, 6.497], [7.702, 8.119, 7.432], [9.097, 1.572, 5.124], [4.38, 6.326, 15.569], [7.331, 5.25, 13.53], [4.488, 10.1, 8.094], [6.295, 1.896, 7.237], [10.452, 7.685, 10.148], [1.497, 0.721, 11.685], [5.653, 8.899, 5.92], [4.717, 10.113, 6.485], [10.487, 3.394, 6.427], [1.192, 5.399, 10.542], [0.617, 6.727, 11.274], [3.737, 6.232, 10.406], [4.805, 6.236, 23.785], [3.745, 6.51, 19.646], [5.308, 6.156, 18.34], [6.244, 9.739, 22.259], [10.41, 2.964, 17.497], [6.492, 7.853, 17.988], [1.454, 4.512, 17.96], [7.338, 0.874, 19.638], [2.489, 8.107, 19.644], [6.997, 4.944, 17.802], [6.688, 2.783, 20.17], [3.423, 9.699, 18.825], [2.363, 6.238, 23.734], [0.994, 2.738, 22.254], [10.056, 9.738, 23.785], [5.129, 0.989, 21.968], [8.495, 2.056, 18.215], [3.38, 3.302, 16.679], [5.56, 9.623, 15.988], [10.378, 7.988, 21.971], [4.395, 0.3, 17.152], [5.13, 7.987, 21.972], [6.203, 0.914, 17.972], [10.379, 4.489, 21.969], [2.096, 8.174, 16.205], [2.363, 2.739, 23.727], [8.782, 9.901, 19.556], [8.91, 4.487, 23.362], [6.247, 2.738, 22.264], [7.78, 4.465, 19.661], [10.056, 6.238, 23.785], [7.12, 8.494, 16.085], [2.729, 10.077, 16.082], [5.129, 4.487, 21.971], [2.405, 0.986, 21.772], [9.665, 4.094, 19.109], [0.995, 6.239, 22.259], [2.364, 9.742, 23.732], [3.657, 4.486, 23.36], [7.614, 2.741, 23.741], [7.657, 4.484, 21.778], [8.202, 10.026, 16.722], [2.558, 4.647, 19.62], [10.292, 6.042, 18.48], [7.657, 0.993, 21.778], [1.579, 2.813, 20.12], [7.656, 7.988, 21.777], [4.804, 9.737, 23.783], [3.657, 0.986, 23.357], [1.576, 2.627, 16.11], [6.244, 6.237, 22.261], [5.978, 6.414, 15.875], [3.658, 7.986, 23.361], [7.614, 9.741, 23.732], [6.378, 9.674, 20.187], [2.407, 4.49, 21.773], [1.2, 6.191, 20.082], [8.909, 7.987, 23.361], [10.058, 2.737, 23.782], [10.378, 0.987, 21.967], [7.386, 3.226, 15.355], [9.573, 4.847, 16.696], [4.805, 2.735, 23.786], [3.32, 1.799, 18.236], [3.755, 6.979, 16.944], [2.108, 0.934, 19.538], [7.614, 6.239, 23.734], [8.887, 6.263, 19.934], [6.381, 6.142, 20.077], [2.407, 7.988, 21.777], [0.994, 9.738, 22.257], [8.91, 0.988, 23.362], [4.574, 1.941, 16.016], [9.622, 1.794, 15.955], [10.035, 6.618, 12.492], [9.171, 7.711, 18.008], [8.327, 9.444, 14.058], [1.172, 9.649, 20.142], [3.828, 7.506, 14.53], [4.157, 4.389, 18.304], [1.337, 7.674, 18.012], [3.888, 4.832, 15.37], [7.777, 8.042, 19.61], [8.578, 7.105, 15.251], [0.265, 9.226, 16.063], [10.042, 8.049, 14.16], [6.901, 3.271, 13.294], [7.817, 5.194, 15.789], [1.134, 7.164, 14.856], [10.03, 9.654, 17.952], [0.62, 1.006, 18.158], [0.951, 0.713, 15.517], [7.618, 5.718, 11.505], [7.654, 1.474, 16.515]]}, "run_times": ["melt and quench of 2 cells with the learned potential PET-MAD, 64 runs (166 atoms): 2,356 to 4,833 s each on 4 vCPUs (AMD EPYC, Intel Xeon).", "r²SCAN relaxation, 128 runs (166 atoms): 92 to 1,070 s each on 16 vCPUs (AMD EPYC, Intel Xeon).", "HSE06 single point, 4 runs (166 atoms): 469 to 972 s each on 16 vCPUs (AMD EPYC, Intel Xeon)."]}